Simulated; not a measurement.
{"material": "amorphous Si₆₄Mg₁₄Zn₁₄Al₈ oxide", "family": "silicate glasses and oxynitrides", "design": {"base": "Si", "second": "Al", "second_percent": 8, "third": "Zn", "third_percent": 14, "fourth": "Mg", "fourth_percent": 14, "nitrogen": 0}, "nominal_atomic_percent": {"Al": 2.99, "Mg": 5.22, "O": 62.69, "Si": 23.88, "Zn": 5.22}, "method": "One cell of this glass, which learned potentials quenched from the melt and DFT then relaxed. One cell's values scatter about the glass's. Springs kept the hot anions from pairing. So fast a quench leaves more disorder than a real glass has, and the composition may really crystallise or unmix. VASP then calculated the cells in r²SCAN+rVV10 at one k-point, without spin. A cell counts as relaxed if no force is over 0.15 eV/Å. A learned potential proposes how the ions follow a strain or a field, and directions in which it slides are pinned. That can leave one cell's modulus a fifth too high. The moduli are Voigt's averages, an upper bound. Neighbours are counted within 1.32 times the cation's usual distance to its three nearest anions, and their means are over the cations. The mean bond length averages each kind of bond's median. The formation energy is from the elements' crystals and molecules, whose runs had their own cutoff and k-meshes, with no correction. The electrons' responses are plain r²SCAN's. The spectrum is of independent electrons on a finer mesh, with the empty bands raised by HSE06's shift. Tauc's line is fitted where α is 30,000 to 200,000 per cm, and no gap is given where it ends well below the cells' lowest transitions. The index is at 633 nm, from ε∞ in a finite field, with that spectrum's dispersion.", "check_against_measurements": {"summary": "Against measurements on dense films and bulk glasses of oxides and oxynitrides, this method's mean error, and its root-mean-square error in a change, were: density 1% low and 5% (45 cases); Young's modulus 18% low and 21% (29 cases); index 1% high and 3% (34 cases); dielectric constant κ 3% low and 37% (76 cases); Tauc gap 13% low and 23% (31 cases, and 1 with no value). Over amorphous materials of all sorts, they were 1% high and 2% for 50 bond lengths, and 1% high and 13% for 53 coordination numbers. No formation energy or thermal conductivity was compared.", "properties": {"density": {"bar": "met", "least_change_taken_as_resolved": "12%"}, "Young's modulus": {"bar": "missed, with an error in a change of 21% (23% among films), against a bar of 11% and 64% for predicting no change", "least_change_taken_as_resolved": "26%"}, "refractive index": {"bar": "missed, with an error in a change of 4.1% among films, against a bar of 3.5% and 19% for predicting no change", "least_change_taken_as_resolved": "7%"}, "dielectric constant κ": {"bar": "missed, with an error in a change of 37% (45% among films), against a bar of 15% and 90% for predicting no change", "least_change_taken_as_resolved": "45%"}, "Tauc gap": {"bar": "missed, with an error in a change of 23%, against a bar of 9% and 39% for predicting no change", "least_change_taken_as_resolved": "26%"}, "mean bond length": {"bar": "missed, with an error in a change of 2.7% among films, against a bar of 2% and 22% for predicting no change", "least_change_taken_as_resolved": "4%"}, "mean coordination number": {"bar": "missed, with an error in a change of 13% (15% among films), against a bar of 10% and 69% for predicting no change", "least_change_taken_as_resolved": "17%"}}}, "atoms_in_the_cell": {"Al": 2, "Mg": 5, "O": 62, "Si": 24, "Zn": 6}, "density_g_per_cm3": 2.922, "youngs_modulus_gpa": 79.554, "mean_coordination": 4.027, "mean_bond_length_angstrom": 1.744, "formation_energy_ev_per_atom": -2.803, "bulk_modulus_gpa": 46.415, "shear_modulus_gpa": 32.756, "failures": [], "structure_from_the_learned_potential": {"cubic_cell_side_angstrom": 10.867, "positions_angstrom": {"Al": [[10.124, 9.315, 2.327], [9.086, 0.06, 4.7]], "Mg": [[0.065, 6.589, 3.03], [9.471, 0.069, 7.799], [4.101, 5.976, 5.772], [8.206, 7.866, 9.171], [5.782, 4.789, 8.239]], "O": [[1.336, 7.794, 8.081], [8.727, 8.314, 2.326], [9.471, 9.435, 9.167], [5.38, 4.724, 10.263], [7.5, 10.138, 4.632], [10.515, 10.148, 0.683], [1.896, 10.686, 3.636], [1.304, 2.404, 4.035], [5.074, 10.718, 10.223], [4.298, 2.369, 0.009], [8.393, 3.829, 0.685], [2.673, 4.325, 5.198], [8.328, 4.372, 4.525], [4.864, 10.766, 4.504], [4.97, 2.962, 4.941], [9.94, 6.468, 8.811], [5.427, 5.57, 4.335], [7.607, 7.391, 0.092], [6.117, 8.671, 8.821], [6.378, 0.887, 6.413], [0.008, 4.286, 5.316], [1.17, 10.099, 9.298], [6.093, 8.63, 1.988], [7.804, 7.933, 7.159], [2.759, 8.311, 4.565], [0.89, 1.361, 1.617], [6.88, 6.15, 2.16], [0.221, 3.967, 0.484], [2.07, 10.094, 6.798], [1.442, 3.095, 9.288], [4.308, 6.728, 2.206], [1.442, 5.658, 9.636], [5.565, 9.195, 6.262], [9.005, 1.298, 1.304], [10.857, 1.552, 7.605], [7.376, 2.594, 2.791], [9.739, 10.049, 6.091], [3.583, 9.148, 8.638], [7.632, 5.452, 8.993], [5.374, 6.699, 7.126], [9.8, 6.712, 4.77], [2.86, 4.385, 0.423], [8.164, 1.325, 8.267], [0.35, 7.92, 10.5], [5.053, 4.241, 1.931], [9.998, 10.668, 3.291], [3.323, 9.137, 2.104], [8.935, 1.807, 4.832], [4.275, 4.379, 7.032], [6.706, 1.722, 0.295], [4.482, 8.21, 10.86], [9.828, 3.767, 8.795], [3.315, 1.721, 2.438], [5.649, 1.942, 8.709], [8.956, 5.298, 6.789], [3.121, 1.887, 6.385], [1.243, 5.1, 3.153], [6.901, 3.462, 7.093], [0.762, 8.425, 2.729], [9.737, 5.911, 1.687], [9.869, 3.382, 2.74], [10.47, 1.446, 10.113]], "Si": [[9.064, 5.113, 8.364], [10.837, 2.488, 8.91], [4.823, 9.224, 9.666], [5.398, 5.638, 2.725], [4.407, 3.935, 0.438], [2.184, 9.091, 3.281], [7.415, 7.684, 1.668], [1.525, 4.253, 10.434], [2.048, 9.279, 8.179], [3.741, 3.28, 5.984], [8.684, 2.93, 3.76], [10.471, 0.982, 0.781], [4.552, 8.218, 1.613], [0.583, 6.915, 9.239], [7.808, 2.36, 1.224], [6.87, 1.907, 7.592], [6.178, 10.511, 5.423], [9.554, 5.207, 5.327], [5.421, 1.436, 10.209], [1.304, 4.036, 4.308], [1.866, 1.323, 2.927], [6.196, 8.06, 7.26], [9.85, 4.38, 1.435], [10.777, 9.422, 10.079]], "Zn": [[6.452, 4.138, 5.343], [4.619, 1.614, 3.698], [1.51, 1.108, 6.663], [9.167, 8.266, 5.808], [7.126, 5.428, 0.041], [3.499, 9.815, 5.521]]}}, "structure_relaxed_by_dft": {"cubic_cell_side_angstrom": 10.828, "positions_angstrom": {"Al": [[10.09, 9.299, 2.335], [9.081, 0.066, 4.704]], "Mg": [[0.062, 6.57, 3.003], [9.438, 0.06, 7.791], [4.058, 5.956, 5.763], [8.164, 7.849, 9.137], [5.739, 4.802, 8.234]], "O": [[1.314, 7.777, 8.022], [8.693, 8.302, 2.346], [9.438, 9.399, 9.15], [5.358, 4.699, 10.251], [7.51, 10.081, 4.622], [10.49, 10.107, 0.693], [1.915, 10.65, 3.63], [1.288, 2.386, 4.037], [5.02, 10.653, 10.219], [4.248, 2.353, 0.008], [8.347, 3.802, 0.681], [2.68, 4.31, 5.164], [8.295, 4.362, 4.504], [4.881, 10.738, 4.44], [4.992, 2.963, 4.921], [9.899, 6.448, 8.79], [5.412, 5.57, 4.347], [7.583, 7.385, 0.1], [6.103, 8.647, 8.786], [6.372, 0.891, 6.373], [0.02, 4.273, 5.307], [1.175, 10.072, 9.265], [6.055, 8.601, 1.994], [7.779, 7.907, 7.119], [2.777, 8.278, 4.553], [0.899, 1.366, 1.609], [6.853, 6.126, 2.166], [0.207, 3.961, 0.463], [2.055, 10.075, 6.746], [1.445, 3.077, 9.241], [4.279, 6.684, 2.203], [1.461, 5.63, 9.559], [5.542, 9.17, 6.23], [8.963, 1.274, 1.284], [10.805, 1.549, 7.558], [7.334, 2.556, 2.793], [9.738, 10.014, 6.087], [3.569, 9.098, 8.581], [7.586, 5.458, 8.963], [5.342, 6.674, 7.111], [9.775, 6.693, 4.737], [2.837, 4.38, 0.444], [8.123, 1.302, 8.276], [0.379, 7.884, 10.468], [5.033, 4.201, 1.956], [9.992, 10.661, 3.291], [3.294, 9.098, 2.071], [8.897, 1.807, 4.844], [4.255, 4.348, 7.022], [6.647, 1.703, 0.304], [4.469, 8.127, 10.806], [9.779, 3.755, 8.762], [3.317, 1.752, 2.436], [5.593, 1.891, 8.667], [8.917, 5.291, 6.76], [3.12, 1.849, 6.313], [1.227, 5.071, 3.118], [6.88, 3.458, 7.108], [0.756, 8.4, 2.73], [9.676, 5.894, 1.675], [9.824, 3.357, 2.726], [10.44, 1.436, 10.071]], "Si": [[9.015, 5.1, 8.335], [10.793, 2.479, 8.867], [4.795, 9.167, 9.628], [5.375, 5.608, 2.736], [4.379, 3.91, 0.461], [2.182, 9.053, 3.272], [7.387, 7.665, 1.677], [1.522, 4.238, 10.386], [2.035, 9.26, 8.124], [3.747, 3.256, 5.952], [8.643, 2.914, 3.755], [10.44, 0.977, 0.78], [4.523, 8.17, 1.6], [0.589, 6.889, 9.192], [7.763, 2.332, 1.217], [6.839, 1.892, 7.58], [6.172, 10.471, 5.386], [9.524, 5.193, 5.304], [5.366, 1.41, 10.174], [1.307, 4.02, 4.286], [1.875, 1.326, 2.921], [6.172, 8.033, 7.226], [9.801, 4.361, 1.424], [10.751, 9.383, 10.052]], "Zn": [[6.445, 4.158, 5.365], [4.685, 1.641, 3.637], [1.476, 1.127, 6.573], [9.143, 8.237, 5.775], [7.099, 5.415, 0.057], [3.496, 9.833, 5.481]]}}, "run_times": ["melt and quench on the learned potential PET-MAD-S 1.6 (with VASP's single points, to correct its pressure), 6 runs (99 to 102 atoms): 2,968 to 6,028 s each on 4 vCPUs (AMD EPYC, Intel Xeon).", "r²SCAN+rVV10 relaxation in VASP, 6 runs (99 to 102 atoms): 503 to 1,456 s each on 16 vCPUs (AMD EPYC, Intel Xeon).", "r²SCAN response to a field in VASP, 4 runs (99 to 102 atoms): 785 to 2,443 s each on 16 vCPUs (AMD EPYC, Intel Xeon).", "r²SCAN response to a field in VASP (again, by damped steps, as the Born charges had missed their sum rule), 2 runs (99 to 102 atoms): 1,070 to 2,670 s each on 16 vCPUs (AMD EPYC, Intel Xeon).", "r²SCAN+rVV10 force constants in VASP, 4 runs (99 to 102 atoms): 1,160 to 1,916 s each on 16 vCPUs (AMD EPYC, Intel Xeon).", "r²SCAN+rVV10 elastic constants in VASP, 6 runs (99 to 102 atoms): 1,415 to 2,642 s each on 16 vCPUs (AMD EPYC, Intel Xeon).", "HSE06 levels in VASP, 4 runs (99 to 102 atoms): 114 to 654 s each on 16 vCPUs (AMD EPYC, Intel Xeon).", "r²SCAN optical spectrum in VASP, 4 runs (99 to 102 atoms): 414 to 1,578 s each on 16 vCPUs (AMD EPYC, Intel Xeon)."]}